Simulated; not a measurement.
{"step": "Ru(CO)* → Ru* + CO*", "face": "RuAl(110)", "about": "Part of a network of reactions for the thermal atomic layer deposition of RuAl on itself. The slab was cut from the crystal at rev-vdW-DF2's lattice (a = 2.993 Å), and is 6.3 Å thick, with its lowest 50% of atoms held and Al and Ru outermost. In rev-vdW-DF2 its surface energy is 42% above that of the lowest face that was tried, (100), at chemical potentials midway between those of the film's equilibria with its two neighbouring solids. In rev-vdW-DF2's tests of this slab with Cl, CO and an adatom, a finer k-mesh than the energies' moved an energy of adsorption by up to 0.007 eV (0.4%), a wider cell (where the site was the same) by 0.01 eV (0.6%), and more held layers by 0.05 eV (2.7%), where the percentages are of those energies' mean size. The clean slab has no moment in rev-vdW-DF2, but r²SCAN+rVV10 has a magnetic state that is 1 meV an atom lower, which isn't used.", "method": "Plane-wave PAW DFT in our DFT code. rev-vdW-DF2 made the structures and vibrations, from starts that learned potentials proposed, and r²SCAN+rVV10, optB88-vdW and RPBE are single points on those structures. optB88-vdW is close kin to rev-vdW-DF2, so their agreement shows little, and RPBE has no dispersion, so it binds large fragments too weakly. A star marks what is adsorbed. Each fragment is alone in its cell on a clean face, where a film that grows is crowded and rough. Energies are electronic, with no zero-point energy unless they say so. The slab is Al32Ru32, with its lowest 32 atoms held, in a cell of 1.01 nm² by 22.5 Å, with a dipole correction. Its k-mesh is 2×2 shifted for structures and 3×3 for energies, which are extrapolated from a Gaussian smearing of 0.2 eV. Each energy had a search for lower electronic states. rev-vdW-DF2's also tested for a magnet, and the other methods have spin only where it found one. Wavenumbers are with the slab held still, so by the reduced mass the stretch of a bond to one of its atoms is too low, by up to about half where that atom is much the lighter. Reactants and products are each at their lowest found, and apart, from runs that aren't among those timed here. Atoms count as bonded within 1.22 times the sum of their covalent radii plus 0.1 Å, and hollows of different stacking aren't told apart.", "search": "The learned potential PET-MAD began 18 scans and 40 guesses with the bonds half made, and refined the lowest, which it also tried at 24 other places. Another learned potential climbed from 32 copies of the lowest tops. DFT tried 2 of the lowest paths, and a lower one may exist. Moves between sites and conformers are taken to be faster than the step. One calculator jumped between all these structures, which is the likely cause of any warning on its trajectory's energy.", "known_errors": ["Against 15 barriers of small molecules on Ru, Rh, Ir and NiAl, derived from measurements (three are those of functionals that match molecular beams, one of them RPBE), the mean absolute error was 0.41 eV (46% of the mean size) in rev-vdW-DF2, 0.50 (55%) in r²SCAN+rVV10, 0.35 (39%) in optB88-vdW and 0.16 (18%) in RPBE. On average rev-vdW-DF2 put the 7 from the gas 0.56 eV (77%) too low, the 5 splittings on the surface 0.29 eV (31%) too low and the 3 recombinations 0.28 eV (22%) too high. In rev-vdW-DF2, 29 differences between them of over 0.2 eV (0.87 on average) were 58% off, and 86% had the right sign. So rev-vdW-DF2 missed our pass mark (0.2 eV and 25%, with differences under 50% off and 85% right in sign). RPBE met it. Trends between faces are barely tested. No measured case had a halogen, a precursor or a large ligand, or was on Mo or a silicide.", "In all 26 whole reactions that were checked against tabulated enthalpies (of metal halides, carbonyls and RuO₄), all four methods put the way from the gaseous precursor to the film too far uphill, by a mean 1.6 to 1.9 eV a molecule (47% to 57% of the mean size). Their spread doesn't show this error, and how it's shared among the steps is unknown.", "A random 162 steps were searched again on PET-MAD alone, about three times as hard and from another seed. In rev-vdW-DF2 its top was over 0.1 eV lower (about 14% of a typical barrier) in 24, and that much higher in 11. Only 10 of the lower ones were converged saddles that lead to the products, and those were at most 0.5 eV lower.", "As a test of the program alone, VASP made r²SCAN+rVV10 single points on the same structures for 1099 steps of smaller fragments without spin. Its barriers differed from our DFT code's by a mean 0.004 eV (0.6% of their mean size), and by at most 0.03."], "outcome": "On the lowest proposed path DFT found no saddle, and its start relaxed straight to the products. The top is no stationary point: DFT relaxed it with its reacting coordinates held where PET-MAD's path was highest, and with springs on any other bond within the adsorbate that was about to part.", "reaction_energy_eV": {"rev-vdW-DF2": -0.49, "r²SCAN+rVV10": -0.41, "optB88-vdW": -0.53, "RPBE": -0.58, "range": "0.17 eV, 34% of their mean size (0.12 eV without RPBE)", "signs": "agree"}, "in_rev-vdW-DF2": {"apart": {"Ru(CO)*": "Ru to 2 Al and 2 Ru; C to 1 Al and 2 Ru; O to 1 Ru", "Ru*": "Ru to 2 Al and 2 Ru", "CO*": "C to 1 Ru"}, "along_the_path": {"top": {"eV_against_the_top_on_the_structures_mesh": 0.0, "parting_Ru1–O3_Å": 2.36, "bonded": "Ru to 1 Al and 2 Ru; C to 1 Al and 1 Ru"}, "after": {"eV_against_the_top_on_the_structures_mesh": -0.35, "parting_Ru1–O3_Å": 4.58, "bonded": "Ru to 2 Al and 2 Ru; C to 1 Ru"}}, "at_the_top": {"bonds_to_the_slab_Å": {"Ru1–Ru(s)": [2.33, 2.4], "Ru1–Al(s)": [2.43], "C2–Ru(s)": [1.85], "C2–Al(s)": [2.52]}, "own_bonds_Å": {"Ru1–O3": 2.36, "C2–O3": 1.21}, "bader_charge_e": -0.87, "bader_charges_e": {"Ru1": -0.31, "C2": 0.6, "O3": -1.16}, "work_function_eV": {"clean": 4.91, "with_it": 4.86}, "d_band_centre_of_the_bonded_atoms_when_clean_eV": -0.83, "largest_move_of_a_slab_atom_Å": 0.22, "wavenumbers_cm-1": "101 108 120 141 217 395 438 482 1648", "structure_Å": "Ru1 0.00 0.00 1.70; C2 -2.86 0.60 1.76; O3 -2.11 0.37 2.68; Al(s) -1.24 1.05 -0.11; Ru(s) -0.30 -1.55 -0.01; Ru(s) 1.47 0.91 0.03; Ru(s) -3.75 0.92 0.17"}}, "notes": ["Another path has a saddle in rev-vdW-DF2, at +0.61 eV from this top.", "In rev-vdW-DF2, r²SCAN+rVV10, optB88-vdW, RPBE the top lies below the reactants or the products, so the barrier is at least the rise to the higher of those."], "run_times": ["a search for a fragment's poses with the learned potential PET-MAD (67 atoms): 392 s on 16 vCPUs (Intel Xeon).", "a search for a step's saddles with the learned potential PET-MAD (67 atoms): 645 s on 16 vCPUs (Intel Xeon).", "rev-vdW-DF2 search for a saddle and its ends in our DFT code, with the learned potential PET-MAD choosing the steps, 2 runs (67 atoms): 349 to 740 s each on 16 vCPUs (Intel Xeon).", "rev-vdW-DF2 relaxation of a slab in our DFT code (64 atoms): 22 s on 16 vCPUs (AMD EPYC).", "rev-vdW-DF2 single point on a slab in our DFT code, with a search for lower electronic states, 3 runs (64 to 67 atoms): 40 to 566 s each on 16 vCPUs (AMD EPYC, Intel Xeon).", "r²SCAN+rVV10 single point on a slab in our DFT code, with a search for lower electronic states, 2 runs (64 to 67 atoms): 60 to 186 s each on 16 vCPUs (AMD EPYC, Intel Xeon).", "optB88-vdW single point on a slab in our DFT code, with a search for lower electronic states, 2 runs (64 to 67 atoms): 30 to 61 s each on 16 vCPUs (AMD EPYC, Intel Xeon).", "RPBE single point on a slab in our DFT code, with a search for lower electronic states, 2 runs (64 to 67 atoms): 22 to 45 s each on 16 vCPUs (Intel Xeon).", "searches for saddles and their ends with a learned potential, and not DFT (67 atoms): 32 s on one shared H100.", "rev-vdW-DF2 force constants of an adsorbate by finite differences in our DFT code (67 atoms): 135 s on 16 vCPUs (AMD EPYC)."]}